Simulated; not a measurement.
{"step": "CH3* → CH2* + H*", "covered_by": "CH3*, 6 in the cell, or 5.2 a nm²", "face": "NiSi₂(111)", "about": "Part of a network of reactions for the thermal atomic layer deposition of NiSi2 on itself. The slab was cut from the crystal at rev-vdW-DF2's lattice (a = 5.437 Å), and is 10.9 Å thick, with its lowest 50% of atoms held and Si outermost. In rev-vdW-DF2 it had the lowest surface energy of 18 endings of 9 low-index faces that aren't polar, each in its smallest cell, at chemical potentials midway between those of the film's equilibria with its two neighbouring solids. In rev-vdW-DF2's tests of this slab with Cl, CO and an adatom, a finer k-mesh than the energies' moved an energy of adsorption by up to 0.02 eV (2.5%), a wider cell (where the site was the same) by 0.009 eV (1.1%), and more held layers by 0.01 eV (1.2%), where the percentages are of those energies' mean size.", "method": "Plane-wave PAW DFT in our DFT code. rev-vdW-DF2 made the structures and vibrations, from starts that learned potentials proposed, and r²SCAN+rVV10, optB88-vdW and RPBE are single points on those structures. optB88-vdW is close kin to rev-vdW-DF2, so their agreement shows little. RPBE has no dispersion, so it binds large fragments too weakly, to the slab and to each other. A star marks what is adsorbed. Energies are electronic, with no zero-point energy unless they say so. PET-MAD ran with D3 dispersion. The slab is Ni36Si72, with its lowest 54 atoms held, in a cell of 1.15 nm² by 27.5 Å, with a dipole correction. Its k-mesh is 2×2 shifted for structures and 3×3 shifted for energies, which are extrapolated from a Gaussian smearing of 0.2 eV. Each energy had a search for lower electronic states. rev-vdW-DF2's also tested for a magnet, and the other methods have spin only where it found one. In a bond or a structure the slab's atoms are marked (s) and the layer's (l), and z is from the slab's highest atom under the layer alone. Atoms count as bonded within 1.22 times the sum of their covalent radii plus 0.1 Å, and hollows of different stacking aren't told apart. Wavenumbers are with the slab held still, so by the reduced mass the stretch of a bond to one of its atoms is too low, by up to about half where that atom is much the lighter. The layer is held still too, so the stretch of a heavy atom's bond to one of its light atoms can be several times too low. The layer's copies are spectators, and whatever the equation names is added to them. Every structure has that same count, which stay whole on the slab but are arranged anew, and its energy is taken against the layer alone, as its own search arranged it, which needn't be the lowest way. What is added can squeeze the spectators into the rest of a small cell, which can cost more than on a wide face at this coverage. Only a metal atom that is added, bare or in a complex, may bond to spectators, and not if one of its ligands is their like. Any other bond to one counts as another species, and so as another step. Whether such a layer would form, or last at a process's temperature, isn't tested here. Each reactant and product is at its lowest found, in a cell of its own with the whole layer.", "the_layer_alone_in_rev-vdW-DF2": {"copies_by_their_bonds": {"C to 1 Si": 6}}, "search": "The learned potential PET-MAD began 18 scans and 40 guesses with the bonds half made, tried tops in 112 further arrangements of the spectators, and refined the lowest. DFT tried 3 of its lowest paths, and a lower one may exist. Moves between sites, of the spectators too, are taken to be faster than the step.", "known_errors": ["Against 15 barriers of small molecules on Ru, Rh, Ir and NiAl, derived from measurements (three are those of functionals that match molecular beams, one of them RPBE), the mean absolute error was 0.41 eV (46% of the mean size) in rev-vdW-DF2, 0.50 (55%) in r²SCAN+rVV10, 0.35 (39%) in optB88-vdW and 0.16 (18%) in RPBE. On average rev-vdW-DF2 put the 7 from the gas 0.56 eV (77%) too low, the 5 splittings on the surface 0.29 eV (31%) too low and the 3 recombinations 0.28 eV (22%) too high. In rev-vdW-DF2, 29 differences between them of over 0.2 eV (0.87 on average) were 58% off, and 86% had the right sign. So rev-vdW-DF2 missed our pass mark (0.2 eV and 25%, with differences under 50% off and 85% right in sign). RPBE met it. Trends between faces are barely tested. No measured case had a halogen, a precursor or a large ligand, or was on Mo or a silicide.", "That check is of clean faces. Among spectators only two values were checked, water's binding among O on Ru and CO's barrier to burning among O on Rh (with 0.44 of a layer, against the measured 0.5), and the mean absolute error was 0.18 eV (20% of the mean size) in rev-vdW-DF2, 0.33 (37%) in r²SCAN+rVV10, 0.18 (21%) in optB88-vdW and 0.27 (30%) in RPBE. These are too few for a pass.", "A lower arrangement may exist. A fragment that is no step's reactant has seldom had such a start.", "Of 161 random states and tops on covered faces, a search twice as long from another seed found one lower by over 0.1 eV for 29 (18%), by 1.12 eV at most, and only a higher one for 25. It found one for 1 of the 2 that had none.", "In 14 random cases with no spin in the narrower cells, VASP's r²SCAN+rVV10 gave the saddles' heights over their two ends within 0.008 eV of this program's on average (1.0% of their mean size), and 0.04 eV at worst."], "outcome": "The top is a saddle that was converged on DFT's forces, with a negative curvature along its mode. DFT relaxations from its two sides gave the structures before and after it. Those could stop at 0.05 eV/Å, so either may be a shelf and no true minimum.", "top_above_the_reactants_eV": {"covered": {"rev-vdW-DF2": 1.62, "r²SCAN+rVV10": 1.64, "optB88-vdW": 1.72, "RPBE": 1.77, "range": "0.15 eV, 9% of their mean size (0.10 eV without RPBE)"}, "clean": {"rev-vdW-DF2": 1.88, "r²SCAN+rVV10": 2.01, "optB88-vdW": 1.93, "RPBE": 2.03}}, "top_above_the_products_eV": {"covered": {"rev-vdW-DF2": 0.79, "r²SCAN+rVV10": 0.84, "optB88-vdW": 0.85, "RPBE": 0.8, "range": "0.06 eV, 7% of their mean size (0.06 eV without RPBE)"}, "clean": {"rev-vdW-DF2": 0.85, "r²SCAN+rVV10": 0.94, "optB88-vdW": 0.91, "RPBE": 0.88}}, "reaction_energy_eV": {"covered": {"rev-vdW-DF2": 0.83, "r²SCAN+rVV10": 0.79, "optB88-vdW": 0.86, "RPBE": 0.97, "range": "0.18 eV, 21% of their mean size (0.07 eV without RPBE)", "signs": "agree"}, "clean": {"rev-vdW-DF2": 1.03, "r²SCAN+rVV10": 1.08, "optB88-vdW": 1.02, "RPBE": 1.15}}, "rise_of_the_top_from_the_clean_face_eV": {"rev-vdW-DF2": 0.02, "r²SCAN+rVV10": -0.07, "optB88-vdW": 0.05, "RPBE": 0.21, "range": "0.28 eV, of values near zero (0.12 eV without RPBE)", "signs": "differ"}, "rates": {"about": "By transition-state theory, at kT/h over the highest in free energy of the top and the two sides, with no tunnelling, diffusion or count of equivalent paths. Where two fragments meet, a constant is per site, and is to be multiplied by both coverages. The adsorbate's atoms vibrate harmonically on a rigid slab, with imaginary modes and those under 50 cm⁻¹ raised to that, which understates the entropy of what is loosely bound. They leave out the layer's own vibrations and the entropy of its arrangements.", "°C": [200, 300, 400], "forward": {"rev-vdW-DF2_zero_point_change_to_the_top_eV": -0.15, "rev-vdW-DF2_prefactor_over_the_top_at_300_°C_per_s": "2.1e+12", "log10_rate_constant_per_s": {"rev-vdW-DF2": [-3.4, -0.6, 1.3], "r²SCAN+rVV10": [-3.6, -0.8, 1.2], "optB88-vdW": [-4.4, -1.4, 0.6], "RPBE": [-5.0, -1.9, 0.2], "range": [1.6, 1.3, 1.1], "range_without_RPBE": [1.0, 0.8, 0.7]}}, "backward": {"rev-vdW-DF2_zero_point_change_to_the_top_eV": -0.05, "rev-vdW-DF2_prefactor_over_the_top_at_300_°C_per_s": "6.3e+12", "log10_rate_constant_per_s": {"rev-vdW-DF2": [4.8, 6.3, 7.3], "r²SCAN+rVV10": [4.3, 5.8, 6.8], "optB88-vdW": [4.2, 5.7, 6.8], "RPBE": [4.7, 6.1, 7.2], "range": [0.6, 0.6, 0.5], "range_without_RPBE": [0.6, 0.6, 0.5]}}}, "in_rev-vdW-DF2": {"apart": {"CH3*": "C to 1 Si", "CH2*": "C to 1 Ni and 1 Si", "H*": "H to 1 Si"}, "along_the_path": {"before": {"eV_against_the_top_on_the_structures_mesh": -1.56, "parting_C1–H4_Å": 1.1, "bonded": "C to 1 Si"}, "top": {"eV_against_the_top_on_the_structures_mesh": 0.0, "parting_C1–H4_Å": 1.71, "bonded": "C to 1 Ni and 1 Si; H to 1 Ni and 1 Si"}, "after": {"eV_against_the_top_on_the_structures_mesh": -0.05, "parting_C1–H4_Å": 2.1, "bonded": "C to 1 Ni and 1 Si; H to 1 Ni and 1 Si"}}, "at_the_top": {"bonds_to_the_slab_Å": {"C1–Si(s)": [1.84], "C1–Ni(s)": [2.17], "H4–Ni(s)": [1.63], "H4–Si(s)": [1.77]}, "own_bonds_Å": {"C1–H2": 1.1, "C1–H3": 1.09}, "bader_charge_e": -1.04, "bader_charges_e": {"C1": -0.9, "H2": 0.04, "H3": 0.04, "H4": -0.22}, "work_function_eV": {"the_layer_alone": 4.17, "with_it": 3.99}, "wavenumbers_cm-1": "688i 219 316 606 629 669 838 945 1325 1348 2998 3092", "to_the_nearest_spectators_Å": ["H2–H(l) 2.18", "H3–H(l) 2.24", "H3–C(l) 2.59"], "structure_Å": "C1 0.00 0.00 1.30; H2 -0.45 0.82 1.88; H3 0.62 -0.64 1.92; H4 1.00 1.30 0.83; Ni(s) 1.00 0.47 -0.57; Si(s) -1.08 -0.71 0.00; Si(s) 1.01 2.87 0.02; H(l) -1.92 2.37 2.28; H(l) 0.60 -2.87 2.21; C(l) 3.21 -0.72 1.92"}}, "run_times": ["a search for a fragment's layers with the learned potential PET-MAD (180 atoms): 7,710 s on 16 vCPUs (AMD EPYC).", "anneals by molecular dynamics, and relaxations with a learned potential, and not DFT (132 atoms): 97 s on one shared H100.", "relaxations with a learned potential, and not DFT (132 atoms): 1 s on one shared H100.", "rev-vdW-DF2 relaxation of a slab in our DFT code, 4 runs (132 atoms): 87 to 343 s each on 16 vCPUs (AMD EPYC, Intel Xeon).", "rev-vdW-DF2 single point on a slab in our DFT code, with a search for lower electronic states, 3 runs (132 to 136 atoms): 97 to 536 s each on 16 vCPUs (AMD EPYC, Intel Xeon).", "a search for a fragment's poses with the learned potential PET-MAD (112 atoms): 202 s on 16 vCPUs (AMD EPYC).", "a search for a step's saddles with the learned potential PET-MAD, 2 runs (112 to 136 atoms): 2,809 to 3,926 s each on 16 vCPUs (AMD EPYC, Intel Xeon).", "a search for a fragment's poses among spectators with the learned potential PET-MAD (136 atoms): 474 s on 16 vCPUs (Intel Xeon).", "rev-vdW-DF2 search for a saddle and its ends in our DFT code, with the learned potential PET-MAD choosing the steps (136 atoms): 2,585 s on 16 vCPUs (Intel Xeon).", "r²SCAN+rVV10 single point on a slab in our DFT code, with a search for lower electronic states, 2 runs (132 to 136 atoms): 200 to 536 s each on 16 vCPUs (AMD EPYC, Intel Xeon).", "optB88-vdW single point on a slab in our DFT code, with a search for lower electronic states, 2 runs (132 to 136 atoms): 59 to 85 s each on 16 vCPUs (AMD EPYC).", "RPBE single point on a slab in our DFT code, with a search for lower electronic states, 2 runs (132 to 136 atoms): 54 to 65 s each on 16 vCPUs (AMD EPYC).", "rev-vdW-DF2 force constants of an adsorbate by finite differences in our DFT code (136 atoms): 1,462 s on 16 vCPUs (Intel Xeon)."]}